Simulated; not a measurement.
{"formula": "TlZnBr3", "space_group": "P1", "property": "relaxed structure and formation energy", "method": {"name": "r²SCAN+rVV10", "program": "our DFT code"}, "notes": ["The values with spin–orbit coupling rest on a further run, with no atom moved. All the others leave it out. In our tests on six compounds, our DFT code and VASP differed by 0.01 eV per atom on average in the coupling's effect on the formation energy.", "The hull is built from a list of measured and predicted phases of these elements, in the same method. Most of those were relaxed by a learned potential and then loosely by DFT, which in a few left the potential's cell as it was.", "Without spin–orbit coupling, which lowers free atoms of Tl, Pb, Bi and Po, the cohesive energy is too high.", "A label such as Tl1 counts that element's sites, in the structure's order.", "The formation energy is relative to hcp Tl, hcp Zn and solid Br₂.", "Without spin–orbit coupling, the gap in r²SCAN+rVV10 of a halide of Tl or Pb is typically about 10% too narrow.", "With spin–orbit coupling a gap in r²SCAN+rVV10 is usually too narrow, so it needn't be nearer the real one than the gap without."], "caution": "Some of these results are doubtful; see the notes after them.", "values": {"formation_energy_eV_per_atom": -0.987, "energy_above_hull_meV_per_atom": 15, "cohesive_energy_eV_per_atom": 2.68, "band_gap_eV": 3.92, "gap_is_direct": false, "least_direct_gap_eV": 3.95, "density_g_per_cm3": 5.47, "volume_Å3_per_atom": 30.94, "magnetic_order": "none", "formation_energy_with_spin_orbit_eV_per_atom": -0.948, "band_gap_with_spin_orbit_eV": 3.44, "least_direct_gap_with_spin_orbit_eV": 3.49, "dimensions_of_bonding": 3, "is_polar": true, "nearest_neighbours_Å": {"Zn–Br": 2.35, "Tl–Br": 3.26}, "neighbours": {"Tl1 and Tl2": "7 Br at 3.26 to 3.66 Å [1 more Br at 3.94 to 3.99 Å]", "Zn1 and Zn2": "4 Br at 2.35 to 2.46 Å [ZnBr₄ tetrahedron, angles 104 to 115°]", "Br1 and Br5": "2 Zn at 2.45 to 2.46 Å (109 to 110° apart) and 2 Tl at 3.53 to 3.66 Å", "Br2 and Br4": "1 Zn at 2.35 Å and 2 Tl at 3.26 to 3.40 Å", "Br3 and Br6": "1 Zn at 2.39 Å and 3 Tl at 3.31 to 3.53 Å"}, "shortest_distances_of_other_pairs_Å": {"Zn–Zn": 4.0}, "lowest_mixture_of_other_formulas": [{"formula": "Tl2ZnBr4", "space_group": "P2_1/m", "share_of_atoms": 0.7, "formation_energy_eV_per_atom": -0.998, "structure_is_by_analogy": true}, {"formula": "ZnBr2", "space_group": "I4_1/acd", "share_of_atoms": 0.3, "formation_energy_eV_per_atom": -1.011, "structure_is_from": "the Materials Project"}], "energy_above_that_mixture_meV_per_atom": 15}, "structure": {"cell": {"a": 6.642, "b": 6.291, "c": 8.813, "alpha": 57.31, "beta": 87.46, "gamma": 86.52}, "sites": [["Tl", "1a", 0, 0, 0], ["Tl", "1a", 0.5133, 0.4342, 0.432], ["Zn", "1a", 0.4499, 0.5025, 0.8715], ["Zn", "1a", 0.955, 0.7361, 0.5703], ["Br", "1a", 0.3008, 0.8392, 0.5853], ["Br", "1a", 0.2565, 0.4487, 0.1191], ["Br", "1a", 0.4865, 0.1151, 0.8822], ["Br", "1a", 0.7674, 1.053, 0.3228], ["Br", "1a", 0.7956, 0.632, 0.8569], ["Br", "1a", 0.9965, 0.3688, 0.5544]], "relaxed_in": "r²SCAN+rVV10", "before_relaxation": {"source": "a calculated one from the Open Quantum Materials Database", "space_group": "P1", "cell": {"a": 6.641, "b": 6.924, "c": 8.668, "alpha": 67.68, "beta": 88.04, "gamma": 83.72}, "sites": [["Tl", "1a", 0, 0, 0], ["Tl", "1a", 0.4959, 0.2397, 0.5061], ["Zn", "1a", 0.4615, 0.5023, 0.9022], ["Zn", "1a", 0.9585, 0.6446, 0.6043], ["Br", "1a", 0.3067, 0.7366, 0.6286], ["Br", "1a", 0.3075, 0.557, 0.138], ["Br", "1a", 0.4813, 0.1447, 0.9222], ["Br", "1a", 0.7984, 0.9242, 0.3697], ["Br", "1a", 0.8099, 0.6158, 0.8789], ["Br", "1a", 0.9777, 0.3067, 0.5832]]}}, "notes_on_the_results": {"notes": ["DFT reaches this structure both by itself and after a learned potential has taken the relaxation's first steps. No distortion of lower symmetry was looked for, except any that an order of spins or orbitals brings, so the crystal may be unstable against one.", "The crystal's relaxation moved far from the starting structure.", "Through its 7 Br, each Tl shares edges with 2 Tl and 2 Zn, and corners with 6 Tl and 5 Zn. Through its 4 Br, each Zn shares edges with 2 Tl, and corners with 5 Tl and 2 Zn (Zn–Br–Zn 109 to 110°).", "No moments survive from a start with parallel spins.", "The band gap is indirect, from the zone-boundary point k = (0.5, 0, 0.5) to a point near k = (0.37, 0.02, 0.51). At their nearest, the two edges' k-points lie 0.13 Å⁻¹ apart. The least direct gap lies at a point near k = (0.42, −0.01, 0.5). Here k is in the reciprocal axes of the conventional cell."], "on_the_method": {"known_error": "On compounds with a large volume per atom in our tests, it missed measured formation enthalpies by 0.06 eV per atom and volumes by 1.7% on average. Its competing phases and elements may have used any of our builds. Put on one zero, their energies agreed within 0.13 meV per atom in nine of ten, but about one magnetic run in fifty ended in another state."}}, "run_times": {"relaxation_and_ground_state": ["The learned potential PET-MAD, first guess at the structure, which DFT may not use (10 atoms): 11 s on 4 vCPUs (AMD EPYC).", "Our DFT code, r²SCAN+rVV10 single point, 2 runs (10 atoms, 32 k-points, spin-polarised): 8 to 9 s each on 16 vCPUs (AMD EPYC).", "Our DFT code, r²SCAN+rVV10 single point (10 atoms, 24 k-points): 7 s on 4 vCPUs (AMD EPYC).", "Our DFT code, r²SCAN+rVV10 relaxation, 5 runs (10 atoms): from 5 s (36 k-points, 2 steps) to 18 s (32 k-points, 9 steps) on 16 vCPUs, summing to 48 s.", "Our DFT code, r²SCAN+rVV10 single point with band energies, 3 runs (10 atoms, 36 k-points): from 7 s (bands at 30 k-points) to 26 s (bands at 126 k-points) on 16 vCPUs, summing to 43 s.", "Our DFT code, r²SCAN+rVV10+SOC single point with band energies, 2 runs (10 atoms, 24 k-points): 12 s (bands at 15 k-points) and 14 s (with a search for the band edges over many further k-points) on 16 vCPUs (AMD EPYC).", "Together these used 37 vCPU-minutes."]}}